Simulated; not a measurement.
{"formula": "GaIrO4", "space_group": "P2_1/c", "property": "electric field gradients and quadrupole couplings", "method": {"name": "r²SCAN", "program": "dft", "known_error": "These runs use the DFT code's usual PAW data, as the ground state did."}, "notes": ["The gradients are for atoms at rest. Vzz is the tensor's principal value of largest size. A coupling is the size of eQVzz/h, for the isotope's tabulated quadrupole moment Q (Stone, IAEA, INDC(NDS)-0833, 2021). A site's number counts its element's sites in the structure's order.", "Spin–orbit coupling is left out, which can move the gradients at and beside Ir. In our tests it moved some heavy elements' by next to nothing, and Bi's in Bi₂Se₃ by over half.", "The gradients are those of the magnetic state, whose order, uneven filling of the orbitals or slight distortion can give a site a gradient or an asymmetry that the structure's symmetry forbids. Where it makes a site's atoms differ, the largest is given. An NQR line leaves out the hyperfine field of that order, which would split it.", "The gradient at Ir depends on how its open d shell is filled, which spin–orbit coupling, left out here, can change. In our tests on four salts of Fe with nearly degenerate d orbitals, the splittings were mostly 1.6 to 3 times too large.", "The remaining notes are on the crystal's structure and ground state.", "Without a U, r²SCAN can turn an insulating oxide or halide with moments into a metal.", "The magnetic orders were compared without spin–orbit coupling, which is strong on Ir, and can change which is lowest.", "r²SCAN can give a metal moments that are too large, or that the real one lacks, and can choose the wrong order."], "caution": "Some of these results are doubtful; see the notes after them.", "values": {"sites": {"Ga": {"Vzz_1e21_V_per_m2": 6.53, "asymmetry": 0.57, "isotope": "69Ga", "quadrupole_coupling_size_MHz": 27.0, "highest_NQR_line_MHz": 14.2}, "Ir": {"Vzz_1e21_V_per_m2": 28.3, "asymmetry": 0.69, "Vzz_axis": "towards a neighbouring O", "isotope": "191Ir", "quadrupole_coupling_size_MHz": 559, "highest_NQR_line_MHz": 301}, "O1": {"Vzz_1e21_V_per_m2": 6.74, "asymmetry": 0.75, "isotope": "17O", "quadrupole_coupling_size_MHz": 4.17, "highest_NQR_line_MHz": 1.15}, "O2": {"Vzz_1e21_V_per_m2": 7.26, "asymmetry": 0.6, "isotope": "17O", "quadrupole_coupling_size_MHz": 4.49, "highest_NQR_line_MHz": 1.27}}}, "structure": {"cell": {"a": 5.48, "b": 4.499, "c": 5.418, "beta": 111.61}, "sites": [["Ga", "2a", 0, 0, 0], ["Ir", "2d", 0.5, 0, 0.5], ["O", "4e", 0.1542, 0.1889, 0.346], ["O", "4e", 0.3511, 0.6998, 0.6557]], "relaxed_in": "r²SCAN", "starting_structure": "a calculated one from the Open Quantum Materials Database"}, "ground_state": {"method": "r²SCAN", "program": "dft", "energy_above_hull_meV_per_atom": 0, "magnetic_order": "antiferromagnetic"}, "notes_on_the_results": {"notes": ["By Löwdin's projections in the DFT code, Ir's d orbitals hold 6.79 electrons, and dxy + dx²−y² − (dxz + dyz)/2 − dz² is +0.44, with z along the axis of Vzz. These counts move charge from anions to cations, so they compare only between sites with like neighbours, and to about 0.03 electron. A positive imbalance makes Vzz more positive, but uneven p orbitals, which aren't counted, often outweigh it.", "The gradient at Ir is less sure than the known error says.", "At Ga, O1 and O2, a coarser mesh of k-points may change the gradient by up to a quarter, or by 0.04 × 10²¹ V/m² where it is small.", "The remaining notes are on the crystal's structure and ground state.", "By the formula's charges, its Ir has four 5d electrons, and in an octahedron spin–orbit coupling usually leaves such an ion with no moment (J = 0). So the real crystal may well have no moments on Ir, and no order of them. In our tests K₂OsBr₆ and Ba₂YIrO₆ kept their moments even with the coupling, though both are really non-magnetic (Warzanowski et al., doi:10.1103/PhysRevB.108.125120, 2023; and Hammerath et al., arXiv:1707.06027, 2017)."]}, "run_times": {"this_property": ["r²SCAN single point with electric field gradients (24 atoms, 792 k-points, spin-polarised): 52 s on 16 vCPUs (Intel Xeon).", "r²SCAN single point with electric field gradients on a coarser k-mesh as a check (24 atoms, 360 k-points, spin-polarised): 48 s on 16 vCPUs (Intel Xeon).", "r²SCAN single point (24 atoms, 360 k-points, spin-polarised): 91 s on 16 vCPUs (AMD EPYC).", "Together these used 51 vCPU-minutes."]}}